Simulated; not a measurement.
{"formula": "Mg3Ag4Al", "space_group": "R-3m", "property": "optical response and colour of a metal", "method": {"name": "r²SCAN", "program": "dft", "known_error": "In our tests on 21 metals, its reflectance near 633 nm missed the measured one by 4 percentage points in the median, but by 19 to 28 in copper, TiN and AuAl₂, and in an earlier test by 38 in VN."}, "notes": ["The spectrum is that of independent particles, without local fields or spin–orbit coupling. The free electrons' damping isn't calculated, but taken as 0.1 eV. The transitions between bands are smeared by 0.1 eV, and their lifetimes, which would smooth peaks and dips, are left out.", "A reflectance is a flat surface's at normal incidence, and the colour is that of its mirror reflection in daylight. They and ε are means over polarisations. The film is free-standing and has that mean ε, and the sunlight is AM1.5G. The sphere is far smaller than the wavelength, and a value for a range is a mean over photon energy. The dip is the lowest clear local minimum from 390 to 750 nm, and its place is only rough.", "r²SCAN puts the filled d bands of Ag too high, so any transitions from them begin too low, in a true metal by some tenths of an eV.", "The lowest plasmon is taken as the first energy at which ε₁ rises through zero with an ε₂ under 2, or under 5 if that zero is sharp. The strongest peak of energy loss can lie far higher. Over 8 eV ε₁ often grazes zero, so the plasmon can be many eV wide, and another zero could have counted. Its energy hasn't been tested against measurement."], "structure": {"cell": {"a": 4.614, "c": 22.659}, "sites": [["Mg", "3a", 0, 0, 0], ["Mg", "6c", 0, 0, 0.2504], ["Ag", "6c", 0, 0, 0.1273], ["Ag", "6c", 0, 0, 0.3779], ["Al", "3b", 0, 0, 0.5]], "relaxed_in": "r²SCAN", "starting_structure": "a calculated one, made by putting other elements into a structure from the Materials Project or the Crystallography Open Database and relaxing it with the learned potential PET-OMat"}, "values": {"unscreened_plasma_energy_of_free_electrons_eV": 7.84, "least_unscreened_plasma_energy_over_polarisations_eV": 7.55, "polarisation_of_plasmon_and_onset": "none, as they are those of the mean ε", "lowest_plasmon_eV": 8.77, "interband_onset_eV": null, "reflectance_percent": {"450 nm": 77, "550 nm": 65, "633 nm": 58, "650 nm": 57}, "permittivity_at_633_nm": {"ε1": -3.0, "ε2": 22}, "dip_in_reflectance": {"wavelength_nm": 700, "reflectance_percent": 53}, "interband_ε2": {"0.5 eV": 25, "0.75 eV": 13, "1 eV": 11, "1.25 eV": 7.8, "1.5 eV": 8.5, "2 eV": 22, "3 eV": 7.6, "5 eV": 2.1}, "plasmonic_quality_−ε1/ε2_at_633_nm": 0.13, "colour_CIELAB": {"L*": 84, "a*": -2, "b*": -10, "C*": 10}, "sunlight_absorbed_by_an_opaque_piece_percent": 25, "daylight_through_a_10_nm_film_percent": 16, "width_of_hyperbolic_range_eV": 0.0, "absorption_of_a_small_sphere_in_water_um2_per_um3": {"400 to 700 nm": 11, "700 to 1350 nm": 5.3}, "mean_interband_ε2_from_800_to_2500_nm": 12}, "ground_state": {"method": "r²SCAN", "program": "dft", "energy_above_hull_meV_per_atom": 3, "magnetic_order": "none"}, "notes_on_the_results": {"notes": ["The free electrons' plasma energy is 7.84 eV (8.0 across c and 7.5 along c). With the transitions between bands, the lowest plasmon lies at 8.77 eV, where the mean ε₁ rises through zero and ε₂, with the free electrons' part, is 1.5.", "Up to 8 eV, the mean ε₂ of the transitions between bands has a local peak of 26 at 2.2 eV. It is already over 1 at 0.3 eV, the lowest energy that is looked at, so no onset is given. A clear window, in which it stays under 1 just above the plasmon, is looked for only where the plasmon lies under 5 eV.", "At 633 nm, depending on the polarisation, it reflects 57% across c and 59% along c, a contrast of 2 points.", "Between 0.5 and 5 eV, a small sphere of it in water absorbs with its most prominent peak at 4.98 eV, where its cross-section for each volume is 239 μm² per μm³ and ε is −3.0 + 2.1i. The sphere's plasmon needs ε₁ near −3.5 and a small ε₂."]}, "run_times": {"this_property": ["r²SCAN single point with independent-particle optics (8 atoms, 500 k-points, 42 empty bands): 15 min on 4 vCPUs (AMD EPYC)."]}}